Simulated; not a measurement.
{"formula": "Zr3AlC2", "space_group": "P6_3/mmc", "property": "Bader charges", "method": {"name": "r²SCAN, with Bader's analysis of the density", "program": "our DFT code", "known_error": "In our tests on over 100 crystals, our DFT code's and VASP's mean charges of an element differed by 0.01 e in the median, and by about 0.3 e at most, in perchlorates, where our DFT code's match a calculation with all the electrons."}, "notes": ["Sites are numbered by element in the order of the structure's list, and are given only where an element's atoms differ by 0.05 e or more.", "A Bader charge is not an oxidation state: in a salt it's usually smaller, and in an alloy it also counts how the atoms share the space.", "Our own script averages the atoms' charges, and gives any maximum of the density on a bond between two like atoms of a non-metal or metalloid to those atoms.", "Electrons between the atoms, as in an electride, count as an atom's unless the density has a maximum there."], "structure": {"cell": {"a": 3.335, "c": 19.937}, "sites": [["Zr", "2a", 0, 0, 0], ["Zr", "4f", "1/3", "2/3", 0.1304], ["Al", "2b", 0, 0, 0.25], ["C", "4f", "1/3", "2/3", 0.5709]], "relaxed_in": "r²SCAN", "starting_structure": "a calculated one from the Open Quantum Materials Database"}, "values": {"mean_charges_e": {"Zr": 1.73, "Al": -0.95, "C": -2.12}, "charges_of_unlike_sites_e": {"Zr1": 1.92, "Zr2": 1.63}, "mean_basin_volumes_Å3": {"Zr": 13.5, "Al": 26.4, "C": 14.6}}, "ground_state": {"method": "r²SCAN", "program": "our DFT code", "energy_above_hull_meV_per_atom": 18, "magnetic_order": "none"}, "run_times": {"this_property": ["Our DFT code, r²SCAN single point with Bader charges (12 atoms, 675 k-points): 14 s on 4 vCPUs (AMD EPYC)."]}}